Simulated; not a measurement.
{"film": "RuAl", "face": "RuAl(100)", "precursor": "RuO4", "co_reactants": ["AlH(CH3)2"], "about": "A calculated cycle of thermal atomic layer deposition (ALD), in growth on one face of the film itself, so it says nothing of nucleation on another material. Its values are calculated, and use a measurement only where they say so. The precursor and the process may never have been tried, and volatility wasn't calculated. * marks an adsorbed species, (g) a gas and (s) a solid. Formulas show which atoms are joined, and no multiple bonds.", "caveat": "In rev-vdW-DF2's tests of this slab with Cl, CO and an adatom, a finer k-mesh than the energies' moved an energy of adsorption by up to 0.02 eV (0.9%), a wider cell (where the site was the same) by 0.02 eV (0.9%), and more held layers by 0.02 eV (1.2%), where the percentages are of those energies' mean size.", "series": ["Thermal ALD on RuAl(100) with AlH(CH3)2, in which the metal's precursor changes", "Thermal ALD on RuAl(100) from RuO4, in which the co-reactant changes", "Thermal ALD from RuO4 and AlH(CH3)2, in which the film or its face changes"], "conditions": "RuO4 at 10 Pa for 2 s, then AlH(CH3)2 at 100 Pa for 10 s, each followed by 5 s in vacuum. Single AlH(CH3)2 units are in equilibrium with larger molecules, which are taken to land as such units with no barrier.", "method": {"slab": "The slab was cut from the crystal at rev-vdW-DF2's lattice (a = 2.993 Å), and is 8.8 Å thick, with its lowest 57% of atoms held and Al outermost. In rev-vdW-DF2 it had the lowest surface energy of 8 endings of 5 low-index faces that aren't polar, each in its smallest cell, at chemical potentials midway between those of the film's equilibria with its two neighbouring solids.", "dft": "Plane-wave PAW DFT in our DFT code. Each adsorbed fragment and each step was calculated alone on a slab about 11 to 14 Å wide. Learned potentials proposed poses and paths, and rev-vdW-DF2 gave the structures and the adsorbates' harmonic vibrations. r²SCAN+rVV10, optB88-vdW and RPBE are single points on those. optB88-vdW is close kin to rev-vdW-DF2, so their agreement shows little. RPBE has no dispersion, and can leave a molecule unbound on those structures, which acts as a false barrier to its landing, so its kinetics means little for bulky precursors.", "network": "The steps were listed by rule: the loss of each ligand, the scissions of small fragments, chosen transfers of H and of ligands, and the ways to volatile products. A step outside that list may be faster. A metal complex or silane that any of our cycles doses is taken only in the pose in which it lands, even where a step makes it on the face. Some have a form that is lower by 0.2 to about 2 eV, so such a step can be far too slow. No step here joins C* to C2*, which can matter. The co-reactant by itself runs on all this cycle's steps, which depend on the precursor's ligands, so its own deposit, and whether growth counts as self-limited, can differ greatly between cycles on one face.", "rates": "Harmonic transition-state theory, on the adsorbates' own modes less a saddle's lowest, with those under 50 cm⁻¹ raised to that, and ideal gases with their full entropy. There's no tunnelling, and equivalent paths count once. Diffusion and a molecule's landing in its adsorbed state are assumed to have no barrier. An atom joins or leaves a solid, with no barrier, as a bare adatom. On a flat face a lone one usually lies well above the solid, so the last ligand may leave more easily at a real step or island. A metal atom can also do so with one of the face's O, as at a kink, and in a further run with one halogen. Either can give etching, which may or may not be real. Where DFT's layers of a compound film's own elements, or of Al or Zn, gather into islands, atoms also pass straight between those and the solids, which can speed etching as well as growth, though a step's values are a lone adatom's. Other atoms first have to leave theirs.", "simulation": "Our own mean-field rate equations, with 15 sites a nm² and nothing fitted to measurements, ran from the clean face for up to 100 cycles. Residues can go on building up for thousands, so even a growth that isn't marked as still changing may later fall, or stop. By-products never return, one with a metal, Si or B but no C or H leaves no faster than its vapour pressure in that functional allows (where it isn't also a reactant, and the calculated solids and 100 Pa of O2 can make it up; RPBE's is often many powers of ten above the others', and can give false etching), and the face keeps its structure. In a cycle, residues stay on top and block the face, and a solid that their chemical potentials favour is only noted. The precursor was also run by itself, on the steps that all its cycles on this face share, and once more with its metal's carbides, nitrides, oxides and phosphides free to grow and one atomic layer of the film within reach. Any carbon of its own can also become graphite, with no barrier, in a third such run, and in no other. In those three its own O, and its N except on a nitride, are crowded as its other fragments are. No other solid has a surface of its own, so the model can miss the growth of an oxide that ends a real window. The cycles ended sooner only where they repeated exactly, or were very slow to integrate. Any others are marked as still changing if their deposit varied by over 5% plus 0.005 atoms a nm² in the last 30, unless they swing. A swing's mean can depend on the time steps. The metal and each calculated compound of the film's two elements can grow, with no barrier to nucleation or to mixing, though a bare metal atom reaches a compound only through its pure solid, and one atomic layer of the earlier film can react in each cycle, or in the whole of a reactant's run by itself. Many windows rest on that depth. Bare foreign adatoms that are under 1e-20 a site name no solid, unless the face also holds islands of them, or bare carbon chains.", "crowding": "A fragment's binding weakens as in DFT's layers of it, or of one with the same two or more atoms other than H, and steeply beyond the densest, which a small cell can make too sharp for a large ligand. Any other, and NH3, is raised by the layer's spreading pressure times its van der Waals footprint, and if it's volatile by at most its binding. Any attraction in DFT's layers is left out, unless single atoms gather into islands. A gas with a calculated vapour pressure counts as volatile above 1e-4 Pa, a sharp switch that can itself start or stop the growth. Only this cycle's own layers lend their curves, so another cycle on this face may crowd the same fragment differently. A molecule that may lie on top of the layer takes almost no room, so one that evaporates slowly can pile up past a layer. A metal complex's saddle is raised as its reactants are, and any other by the mean of its two sides. There are no hydrogen bonds between unlike species, so NH3 and H2O are hindered too much. In 5678 of our rev-vdW-DF2 calculations of a fragment or a saddle in a layer of another, made after this rule was chosen, the mean rise was 0.52 eV, and 0.80 eV by this rule, whose mean error was 0.50 eV (77% of the rises' mean size). 40% of those layers were of O, CO, Cl or F, and 75% on pure metals. A full layer can jam, since a step's products need their whole size in it, which can give a false lack of growth. Growth can be very sensitive to those sizes: making one residue 7% smaller cut one cycle's a hundredfold, and giving fragments that differ only in H their own sizes, in place of one, moved some onsets by over 200 K, in several functionals alike. The model also assumes that H crowds only H, that bare metal atoms crowd only each other, that a co-reactant's own O, N, halogen, Si, B, Al or Zn species crowd only each other (but for O beside a halide or oxide precursor), and that all the rest crowd each other. In DFT's layers those groups do crowd each other. The assumption stands in for a real layer's defects and for reactions on top of it, so the groups' amounts can add up to more than a real face holds. One further run has a single group."}, "checks_against_measurements": ["This model missed our pass mark against published processes (70% of each outcome right, and temperatures within 50 K, better than guessing their median and 75% in order). So did an earlier version, whose cases guided its changes. It ran at its own doses, on flat faces, and is fitted to no case, but wasn't built blind to any. Growth counted, self-limited or not, at any temperature that the paper tried, unless one foreign solid stayed favoured. The figures are rev-vdW-DF2's. Its new cases are too few for a pass. Of 6 processes that grew the metal, it grew it in 3, but all of those are just old cases with one more dose. In 6 that grew an oxide or a nitride, it grew no metal, but nothing else either. For 7 precursors, its temperatures of decomposition were a mean 219 K from the published ones (42% of the absolute temperature; +162 K with its sign), or 120 K (23%; +40 K) if their carbon can become graphite, against 85 K for guessing their median. Many of the published ones are only upper bounds, and one is disputed. On the old cases, which are no test of the changes, it grew the metal in 19 of the 24 that did (RPBE in 4, and rev-vdW-DF2 in 2 if every adsorbate crowds every other), and wrongly in 3 of the 11 that didn't. It was off by 78 K (16%; +58 K) in 18 lowest reported temperatures of growth, against 47 K for guessing, and by 267 K (50%; +255 K) in 8 of decomposition, or 126 K (24%; +37 K) with graphite, against 86 K. Temperatures outside 50 to 650 °C count as those ends, and without graphite 9 of the 15 precursors didn't decompose below 650 °C. Most of the processes that grew the metal burn the ligands of Ru, Rh or Ir, and none confirms the model's growth from a chloride, or of a silicide or an aluminide.", "Against the tabulated enthalpies of 26 whole reactions of 12 precursors (halides, carbonyls and RuO₄), for each molecule of precursor, the mean absolute error was 1.57 eV (47% of the mean size) in rev-vdW-DF2, 1.59 (47%) in r²SCAN+rVV10, 1.94 (57%) in optB88-vdW and 1.76 (52%) in RPBE. Every one was too far uphill in every method, so the methods' spread doesn't show this error. VASP repeated three of them in all but RPBE, and was a further 0.05 to 0.36 eV uphill (2% to 13% of the error). In rev-vdW-DF2, 93 differences between them of over 0.3 eV (5.1 on average) were 15% off, and 95% had the right sign. So rev-vdW-DF2 missed our pass mark (0.5 eV and 15%). For 3 that burn two precursors' ligands, the mean absolute error was 5.53 eV (8.9% of the mean size) in rev-vdW-DF2, 4.46 (7.1%) in r²SCAN+rVV10, 5.67 (9.1%) in optB88-vdW and 4.88 (7.8%) in RPBE. So rev-vdW-DF2 missed our pass mark (the same).", "Against 15 barriers of small molecules on Ru, Rh, Ir and NiAl, derived from measurements (three are those of functionals that match molecular beams, one of them RPBE), the mean absolute error was 0.41 eV (46% of the mean size) in rev-vdW-DF2, 0.50 (55%) in r²SCAN+rVV10, 0.35 (39%) in optB88-vdW and 0.16 (18%) in RPBE. On average rev-vdW-DF2 put the 7 from the gas 0.56 eV (77%) too low, the 5 splittings on the surface 0.29 eV (31%) too low and the 3 recombinations 0.28 eV (22%) too high. In rev-vdW-DF2, 29 differences between them of over 0.2 eV (0.87 on average) were 58% off, and 86% had the right sign. So rev-vdW-DF2 missed our pass mark (0.2 eV and 25%, with differences under 50% off and 85% right in sign). RPBE met it. Trends between faces are barely tested. No measured case had a halogen, a precursor or a large ligand, or was on Mo or a silicide.", "Against 9 binding energies of H, O and small molecules on Ru, Rh and Ir, derived from measurements, the mean absolute error was 0.33 eV (29% of the mean size) in rev-vdW-DF2, 0.49 (43%) in r²SCAN+rVV10, 0.33 (29%) in optB88-vdW and 0.29 (25%) in RPBE. In rev-vdW-DF2, all of them were too strong. RPBE's error is mostly that of NH₃ and two alkanes, which it binds too weakly or not at all. In rev-vdW-DF2, 7 differences between them of over 0.2 eV (0.61 on average) were 25% off, and 100% had the right sign. So rev-vdW-DF2 missed our pass mark (0.2 eV and 25%, with differences under 50% off and 85% right in sign). Trends between faces are barely tested. No measured case had a halogen, a precursor or a large ligand, or was on Mo or a compound."], "this_network": {"fragments": 50, "steps": {"with a saddle": 75, "with no saddle on their lowest proposed path": 1, "with an estimated top": 3}, "layers": 13}, "how_steps_are_given": "Each functional's list is the reaction energy and the barrier (electronic, in eV), and log10 of the rate constant per second at 200, 300 and 400 °C. All are for the bare face, and count from reactants that lie apart, so crowding changes them. A rate is the constant times each reactant's coverage, and a landing's is for one site at its dose's pressure. The bonds and the prefactor are rev-vdW-DF2's, and the prefactor goes with the electronic barrier at 300 °C. The lists of fastest steps rank only scissions, chosen transfers and desorption, and not additions or most other reverse steps, which may be faster.", "cycle": {"simulation": "rev-vdW-DF2's at 400 °C", "outcome": "no growth of RuAl, with solid Al2O3 favoured; the co-reactant by itself, from the clean face, goes on depositing its own metal", "route": "A closed route for one unit of film, which doesn't run at any useful rate. It's pieced together from the commonest steps in any of that simulation's cycles, with a preference for taking up a co-reactant and for ordinary by-products.", "net": {"reaction": "[AlH(CH3)2]3(g) + RuO4(g) → RuAl(s) + 2 Al(CH3)3(g) + 5/4 O2(g) + 3/2 H2O(g)", "electronic energy, and free energy at 200, 300 and 400 °C with each gas at 1 bar, in eV": {"rev-vdW-DF2": [-0.35, -2.25, -2.67, -3.08], "r²SCAN+rVV10": [-0.98, -2.88, -3.3, -3.71], "optB88-vdW": [0.08, -1.82, -2.24, -2.65], "RPBE": [-0.45, -2.36, -2.77, -3.18]}, "agreement": "The functionals agree on the sign at 300 °C, where they differ by up to 1.06 eV, or 39% of its mean size.", "by_other_methods": {"about": "Enthalpy at 298 K, partly from measurement. The gases and the solid's free atoms are in each method, in Gaussians, with rev-vdW-DF2's vibrations. The atoms condense by their elements' measured enthalpies of sublimation (CRC Handbook, 2000), and a compound forms from its elements in rev-vdW-DF2. It has no spin–orbit coupling, whose lowering of a heavy atom would put deposition further downhill. No rate or simulation uses it. Against the tabulated enthalpies of 12 reductions of gaseous halides and oxides by H₂, the mean absolute error was 0.46 eV (20% of the mean size) in ωB97M-V, 0.55 (23%) in ωB97M(2) and 0.35 (15%) in CCSD(T). So ωB97M-V missed our pass mark (0.5 eV and 15%). On the 26 reactions by which the slabs' methods were checked, the mean absolute error was 0.72 eV (21% of the mean size) in ωB97M-V, 0.85 (25%) in ωB97M(2) and 0.32 (9.4%) in CCSD(T). On the 3 that burn ligands, the mean absolute error was 1.68 eV (2.7% of the mean size) in ωB97M-V, 1.68 (2.7%) in ωB97M(2) and 0.32 (2.1%) in CCSD(T) (on the 1 that gave a value). No scored case had Rh or Ir.", "enthalpy_at_25_°C_eV": {"CCSD(T)": -1.73, "ωB97M-V": -3.56, "ωB97M(2)": -1.17}}}, "doses": [{"dose": "RuO4", "sum": "RuO4(g) → Ru(s) + 4 O*", "steps": [{"step": "RuO4(g) → RuO4*", "rev-vdW-DF2": [-7.87, 0.0, 3.8, 3.8, 3.7], "r²SCAN+rVV10": [-8.28, 0.0, 3.8, 3.8, 3.7], "optB88-vdW": [-8.34, 0.0, 3.8, 3.8, 3.7], "RPBE": [-6.24, 0.0, 3.8, 3.8, 3.7]}, {"step": "RuO4* → RuO3* + O*", "rev-vdW-DF2": [-0.16, 0.74, 5.5, 6.9, 7.9], "r²SCAN+rVV10": [-0.05, 0.77, 5.3, 6.7, 7.7], "optB88-vdW": [-0.08, 0.76, 5.3, 6.7, 7.7], "RPBE": [-0.36, 0.73, 5.7, 7.0, 8.0], "bonds_at_the_saddle": "Ru–O 3.14 Å", "log10_prefactor": 13.4}, {"step": "RuO3* → RuO2* + O*", "rev-vdW-DF2": [-0.87, 0.32, 9.9, 10.4, 10.9], "r²SCAN+rVV10": [-1.06, 0.31, 9.9, 10.5, 10.9], "optB88-vdW": [-0.94, 0.31, 10.0, 10.6, 11.0], "RPBE": [-1.14, 0.32, 9.9, 10.5, 10.9], "bonds_at_the_saddle": "Ru–O 2.69 Å", "log10_prefactor": 13.3}, {"step": "RuO2* → RuO* + O*", "note": "Its top isn't a converged saddle, but is held where a learned potential's was.", "rev-vdW-DF2": [0.04, 0.55, 6.6, 7.6, 8.3], "r²SCAN+rVV10": [0.44, 0.9, 2.8, 4.4, 5.6], "optB88-vdW": [-0.05, 0.47, 7.4, 8.3, 8.9], "RPBE": [0.15, 0.71, 4.8, 6.2, 7.1], "log10_prefactor": 12.4}, {"step": "RuO* → Ru(s) + O*, as at a kink, with no saddle by assumption", "reaction_energy_eV": {"rev-vdW-DF2": -1.97, "r²SCAN+rVV10": -2.04, "optB88-vdW": -1.88, "RPBE": -1.68}}]}, {"dose": "AlH(CH3)2", "sum": "Ru(s) + [AlH(CH3)2]3(g) + 4 O* → RuAl(s) + 2 Al(CH3)3(g) + 5/4 O2(g) + 3/2 H2O(g)", "steps": [{"step": "[AlH(CH3)2]3(g) → 3 AlH(CH3)2*", "rev-vdW-DF2": [-3.37, 0.0, 2.6, 1.5, -1.0], "r²SCAN+rVV10": [-3.8, 0.0, 2.7, 2.1, 1.0], "optB88-vdW": [-3.22, 0.0, 3.2, 2.1, -0.3], "RPBE": [-1.71, 0.0, 0.3, -2.1, -4.5]}, {"step": "AlH(CH3)2* → Al(CH3)2* + H*", "times": "3", "rev-vdW-DF2": [0.85, 1.08, 2.9, 4.8, 6.2], "r²SCAN+rVV10": [1.06, 1.28, 0.8, 3.1, 4.7], "optB88-vdW": [0.81, 1.05, 3.2, 5.1, 6.4], "RPBE": [0.76, 1.0, 3.8, 5.6, 6.8], "bonds_at_the_saddle": "Al–H 3.69 Å", "log10_prefactor": 14.3}, {"step": "Al(CH3)2* → Al(CH3)* + CH3*", "rev-vdW-DF2": [0.34, 0.6, 6.4, 7.4, 8.2], "r²SCAN+rVV10": [0.66, 0.93, 2.8, 4.5, 5.7], "optB88-vdW": [0.33, 0.55, 6.9, 7.9, 8.6], "RPBE": [0.27, 0.68, 5.5, 6.7, 7.6], "bonds_at_the_saddle": "Al–C 3.56 Å", "log10_prefactor": 12.7}, {"step": "Al(CH3)* → Al* + CH3*", "rev-vdW-DF2": [-0.21, 0.18, 10.7, 11.0, 11.3], "r²SCAN+rVV10": [-0.04, 0.4, 8.4, 9.1, 9.6], "optB88-vdW": [-0.28, 0.11, 11.5, 11.7, 11.8], "RPBE": [-0.32, 0.21, 10.4, 10.8, 11.1], "bonds_at_the_saddle": "Al–C 2.97 Å", "log10_prefactor": 12.7}, {"step": "Al(CH3)2* + CH3* → Al(CH3)3*", "times": "2", "rev-vdW-DF2": [-0.43, 0.51, 6.7, 7.6, 8.3], "r²SCAN+rVV10": [-0.63, 0.49, 6.9, 7.8, 8.4], "optB88-vdW": [-0.37, 0.54, 6.5, 7.4, 8.1], "RPBE": [-0.24, 0.61, 5.6, 6.7, 7.5], "bonds_at_the_saddle": "Al–C 3.68 Å", "log10_prefactor": 12.1}, {"step": "Al(CH3)3* → Al(CH3)3(g)", "times": "2", "rev-vdW-DF2": [1.49, 1.49, 3.7, 6.3, 8.1], "r²SCAN+rVV10": [1.71, 1.71, 1.4, 4.4, 6.5], "optB88-vdW": [1.47, 1.47, 3.9, 6.5, 8.2], "RPBE": [0.55, 0.55, 13.0, 13.1, 13.1], "log10_prefactor": 19.4}, {"step": "Ru(s) + Al* → RuAl(s)", "reaction_energy_eV": {"rev-vdW-DF2": -2.03, "r²SCAN+rVV10": -2.45, "optB88-vdW": -1.98, "RPBE": -2.0}}, {"step": "H* + O* → OH*", "times": "3/2", "rev-vdW-DF2": [-0.07, 0.89, 3.7, 5.3, 6.4], "r²SCAN+rVV10": [-0.29, 0.73, 5.3, 6.6, 7.5], "optB88-vdW": [0.07, 1.06, 1.8, 3.7, 5.1], "RPBE": [-0.08, 0.95, 2.9, 4.7, 5.9], "bonds_at_the_saddle": "O–H 1.38 Å", "log10_prefactor": 13.0}, {"step": "OH* + H* → H2O*", "times": "3/2", "rev-vdW-DF2": [0.96, 1.34, -0.8, 1.7, 3.4], "r²SCAN+rVV10": [0.75, 1.18, 0.9, 3.1, 4.6], "optB88-vdW": [1.12, 1.5, -2.6, 0.2, 2.1], "RPBE": [0.93, 1.39, -1.4, 1.2, 3.0], "bonds_at_the_saddle": "O–H 1.27 Å", "log10_prefactor": 13.4}, {"step": "H2O* → H2O(g)", "times": "3/2", "rev-vdW-DF2": [0.6, 0.6, 9.6, 10.5, 11.1], "r²SCAN+rVV10": [0.69, 0.69, 8.6, 9.7, 10.4], "optB88-vdW": [0.6, 0.6, 9.6, 10.5, 11.1], "RPBE": [0.29, 0.29, 12.9, 13.1, 13.1], "log10_prefactor": 15.8}, {"step": "2 O* → O2*, with no saddle by assumption", "times": "5/4", "note": "Many starts of O2* fell apart as they relaxed on the learned potential PET-MAD, so the simulation lets it split and rejoin with no saddle, beside any path that has one. DFT didn't test that.", "reaction_energy_eV": {"rev-vdW-DF2": 3.64, "r²SCAN+rVV10": 3.68, "optB88-vdW": 3.77, "RPBE": 3.48}}, {"step": "O2* → O2(g)", "times": "5/4", "rev-vdW-DF2": [3.43, 3.43, -19.9, -13.7, -9.3], "r²SCAN+rVV10": [3.19, 3.19, -17.4, -11.6, -7.6], "optB88-vdW": [3.6, 3.6, -21.8, -15.2, -10.7], "RPBE": [2.89, 2.89, -14.2, -8.9, -5.3], "log10_prefactor": 16.4}]}]}, "competing_reactions": {"fastest_steps_of_each_reactant_and_ligand": {"RuO4*": [{"step": "RuO4* → RuO3* + O*", "values": "as above"}, {"step": "RuO4* → RuO4(g)", "rev-vdW-DF2": [7.87, 7.87, -65.1, -50.6, -40.4], "r²SCAN+rVV10": [8.28, 8.28, -69.4, -54.2, -43.5], "optB88-vdW": [8.34, 8.34, -70.1, -54.7, -43.9], "RPBE": [6.24, 6.24, -47.7, -36.2, -28.2], "log10_prefactor": 18.7}], "AlH(CH3)2*": [{"step": "AlH(CH3)2* → AlH(CH3)* + CH3*", "rev-vdW-DF2": [0.5, 0.67, 5.5, 6.7, 7.5], "r²SCAN+rVV10": [0.72, 0.81, 4.0, 5.4, 6.5], "optB88-vdW": [0.45, 0.65, 5.6, 6.8, 7.6], "RPBE": [0.34, 0.69, 5.3, 6.5, 7.4], "bonds_at_the_saddle": "Al–C 2.68 Å", "log10_prefactor": 12.5}, {"step": "AlH(CH3)2* → Al(CH3)2* + H*", "values": "as above"}, {"step": "AlH(CH3)2* → AlH(CH3)2(g)", "rev-vdW-DF2": [1.99, 1.99, -1.8, 1.7, 4.1], "r²SCAN+rVV10": [2.23, 2.23, -4.4, -0.4, 2.3], "optB88-vdW": [1.97, 1.97, -1.6, 1.9, 4.3], "RPBE": [1.28, 1.28, 5.8, 8.0, 9.5], "log10_prefactor": 19.2}], "CH3*": [{"step": "CH3* → CH2* + H*", "rev-vdW-DF2": [0.78, 1.94, -7.1, -3.8, -1.4], "r²SCAN+rVV10": [1.02, 2.0, -7.7, -4.3, -1.8], "optB88-vdW": [0.7, 2.04, -8.2, -4.7, -2.2], "RPBE": [0.83, 2.09, -8.7, -5.1, -2.5], "bonds_at_the_saddle": "C–H 1.45 Å", "log10_prefactor": 13.3}, {"step": "CH3* → CH3(g)", "rev-vdW-DF2": [2.35, 2.35, -8.4, -4.3, -1.4], "r²SCAN+rVV10": [2.12, 2.12, -5.9, -2.2, 0.3], "optB88-vdW": [2.38, 2.38, -8.7, -4.5, -1.6], "RPBE": [2.03, 2.03, -5.0, -1.5, 1.0], "log10_prefactor": 16.4}]}, "the_precursor_alone": {"about": "One dose and purge of the precursor on the clean face at 400 °C, in rev-vdW-DF2's simulation.", "gases_given_off_less_taken_up_per_nm2": {"RuO4(g)": -5.8, "RuO3(g)": 0.018}, "left_on_each_nm2": {"O*": 23, "AlO*": 0.58}, "one_of_its_routes": "RuO4(g) → Ru(s) + 4 O*", "steps": [{"step": "RuO4(g) → RuO4*", "values": "as above"}, {"step": "RuO4* → RuO3* + O*", "values": "as above"}, {"step": "RuO3* → RuO2* + O*", "values": "as above"}, {"step": "RuO2* → RuO* + O*", "values": "as above"}, {"step": "RuO* → Ru(s) + O*, as at a kink, with no saddle by assumption", "values": "as above"}]}, "by_thermodynamics": {"about": "Each reactant's most favourable overall reaction by itself or with the film, whatever its rate, among the calculated solids and this network's gases, by rev-vdW-DF2's free energy at 300 °C.", "RuO4": {"reaction": "8/3 RuAl(s) + RuO4(g) → 4/3 Al2O3(s) + 11/3 Ru(s)", "electronic energy, and free energy at 200, 300 and 400 °C with each gas at 1 bar, in eV": {"rev-vdW-DF2": [-14.75, -13.43, -13.17, -12.92], "r²SCAN+rVV10": [-15.98, -14.67, -14.41, -14.16], "optB88-vdW": [-15.32, -14.0, -13.75, -13.49], "RPBE": [-11.59, -10.28, -10.02, -9.76]}, "agreement": "The functionals agree on the sign at 300 °C, where they differ by up to 4.39 eV, or 34% of its mean size."}, "AlH(CH3)2": {"reaction": "2 RuAl(s) + AlH(CH3)2(g) → Ru2Al3(s) + 1/4 C(s) + 7/4 CH4(g)", "electronic energy, and free energy at 200, 300 and 400 °C with each gas at 1 bar, in eV": {"rev-vdW-DF2": [-2.38, -2.33, -2.35, -2.35], "r²SCAN+rVV10": [-2.65, -2.59, -2.61, -2.62], "optB88-vdW": [-2.22, -2.17, -2.18, -2.19], "RPBE": [-2.33, -2.28, -2.3, -2.3]}, "agreement": "The functionals agree on the sign at 300 °C, where they differ by up to 0.43 eV, or 18% of its mean size."}}, "decomposition_in_the_gas": {"method": "Single points in Gaussian bases in our DFT code, on PBE0-D3(BJ) structures, for the single steps that a search with the learned potential OrbMol-v2 found likeliest. Saddles have transition-state theory's rates, and bonds that break without one a ceiling, from rejoining at every collision. The rates are for 10 Pa of the vapour in 100 Pa of N2, and are forward ones alone, so less is lost where the products rejoin. Surfaces, chains and routes of several steps aren't counted, and can be far faster. Against 5 measured rates of silanes' and aluminium alkyls' eliminations at high pressure, the rates were off by a mean factor of 18.1 in ωB97M-V, 19.8 in PBE0-D3(BJ) and 86.0 in r²SCAN-D4. As free-energy barriers, in ωB97M-V, 8 differences between them of over 0.2 eV (0.68 on average) were 29% off, and 100% had the right sign. So ωB97M-V missed our pass mark (tenfold, with differences under 50% off and 85% right in sign). No transition metal's rate was checked, nor the slowing at low pressure. These rates aren't in the simulation.", "RuO4": {"fastest_at_400_°C": "RuO4 → RuO3 + O", "doubts": ["Some of these results are doubtful; see the notes after them."], "log10 of a ceiling on the calculated channels' forward rate per second at 200, 300 and 400 °C": {"ωB97M-V": [-20.2, -14.3, -10.3], "PBE0-D3(BJ)": [-25.2, -18.4, -13.7], "r²SCAN-D4": [-33.4, -25.1, -19.3], "ωB97M(2)": [-27.5, -20.3, -15.3], "CCSD(T)": [-25.0, -18.2, -13.6]}, "notes_on_the_results": {"doubts": ["The total lacks RuO4 → RuO2 + O2, which has no rate but may be faster."]}}, "AlH(CH3)2": {"fastest_at_400_°C": "AlH(CH3)2 → AlH(CH3) + CH3", "log10 of a ceiling on the calculated channels' forward rate per second at 200, 300 and 400 °C": {"ωB97M-V": [-20.9, -14.0, -9.5], "PBE0-D3(BJ)": [-19.9, -12.5, -7.8], "r²SCAN-D4": [-18.8, -11.5, -6.9], "ωB97M(2)": [-21.1, -13.9, -9.3], "CCSD(T)": [-20.2, -13.2, -8.7]}, "notes_on_the_results": {"doubts": ["The splitting of Al2H2(CH3)4 or Al3H3(CH3)6 isn't counted as decomposition. In ωB97M-V, under 0.1% of the formula units in 10 Pa are single AlH(CH3)2 at 100 °C, and 99.9% at 400 °C. The total lacks their reactions with each other, and the oligomers' own channels."]}}}}, "simulated_growth": {"about": "Simulated every 25 °C. Growth is the metal's atoms a nm² in the last cycle, and counts from 0.15. It's unlimited, as in chemical vapour deposition, if it's over 30 or if a dose of the precursor by itself still deposits over a quarter as much after 200 to 1,900 s of it, on the shared steps, which lack any traps or routes that this cycle's add. That deposit may then still be changing, by tenfold or more. What one reactant deposits otherwise is named at about that share, and etching is a net loss of the metal. Such rates assume an endless supply of gas. Self-limited growth needn't be saturated, since the cycle may clear the residues that stop a reactant by itself. A window is where growth is self-limited, the metal's share of the deposit is within 9 at.% of the film's, the precursor doesn't go on depositing with its residues, and no foreign solid is named. One is named only if it's favoured at the end of every dose (in unlimited growth, of the precursor's), among the elements and the incomplete set of compounds, nearly all binary, that were calculated. The face also has to hold over one atom a nm² of each of its foreign elements, even if only in whole ligands, so a solid may be favoured within a window too. Of several, the one that gains most for each of its atoms is named, though another may be more stable. All four functionals put every checked deposition from a halide, a carbonyl or RuO4 too far uphill, by about half of its enthalpy's mean size, so a lack of growth, or etching, may be false even where they agree.", "doubt": "Near or below the simulated amounts of O*, DFT's layers rebuild the face or react, so their saturation is unsure, and a real face may go on reacting.", "rev-vdW-DF2": {"outcomes": {"50 to 200 °C": "no growth of RuAl, with solid Al2O3 favoured", "225 to 650 °C": "no growth of RuAl, with solid Al2O3 favoured; the co-reactant by itself, from the clean face, goes on depositing its own metal"}, "°C": [100, 150, 200, 250, 300, 350, 400], "Ru in a cycle": [0, 0, 0, 0, 0, 0, 0], "Al in a cycle": [0, 0, 0, 0, 0, -0.012, 0], "Ru from the precursor alone": [0, 0, 0, 0, 0, 0.013, 0], "atoms from AlH(CH3)2 alone, in one dose after a long exposure of the clean face": [0, 0, 0.12, 2.1, 27, 250, 2000], "still_changing_in_the_last_cycle": "350 °C", "where_the_film_loses_almost_only_Al,_which_can't_last": "375 °C", "at_400_°C_where_the_cycles_give_no_growth": {"left_on_each_nm2": {"O*": 23, "AlO*": 5.1, "Al(CH3)2*": 0.28}, "most_limiting_step": "The face is still slowly filling with O, of which the doses remove less than they bring."}}, "r²SCAN+rVV10": {"outcomes": {"50 to 225 °C": "no growth of RuAl, with solid Al2O3 favoured", "250 to 650 °C": "no growth of RuAl, with solid Al2O3 favoured; the co-reactant by itself, from the clean face, goes on depositing its own metal"}, "°C": [100, 150, 200, 250, 300, 350, 400], "Ru in a cycle": [0, 0, 0, 0, 0, 0, 0], "Al in a cycle": [0, 0, 0, 0, 0, 0, 0], "Ru from the precursor alone": [0.013, 0, 0.019, 0, 0, 0, 0], "atoms from AlH(CH3)2 alone, in one dose after a long exposure of the clean face": [0, 0, 0, 0.22, 2.2, 20, 140], "at_400_°C_where_the_cycles_give_no_growth": {"left_on_each_nm2": {"O*": 23, "Al(CH3)2*": 0.35}, "most_limiting_step": "OH* + H* → H2O*, in the dose and purge of AlH(CH3)2. Its barrier on the bare face is 1.18 eV. Made ten times faster both ways, it raises the growth a few cycles later from 1.8e-05 to 3.3e-05, the most of 2 tried that pile up no residue. Over the last 20 of 200 more cycles the mean growth is 3.8e-05 with that haste, and 7.8e-06 without."}}, "optB88-vdW": {"outcomes": {"50 to 250 °C": "no growth of RuAl, with solid Al2O3 favoured", "275 to 650 °C": "no growth of RuAl, with solid Al2O3 favoured; the co-reactant by itself, from the clean face, goes on depositing its own metal"}, "°C": [100, 150, 200, 250, 300, 350, 400], "Ru in a cycle": [0.0077, 0, 0, 0, 0, 0, 0], "Al in a cycle": [0, 0, 0, 0, -0.006, 0, 0], "Ru from the precursor alone": [0, 0.013, 0, 0, 0, 0.016, 0], "atoms from AlH(CH3)2 alone, in one dose after a long exposure of the clean face": [0, 0, 0.017, 0.13, 3.6, 28, 200], "at_400_°C_where_the_cycles_give_no_growth": {"left_on_each_nm2": {"O*": 23, "AlO*": 5.3, "Al(CH3)2*": 0.12}, "most_limiting_step": "The face is still slowly filling with O, of which the doses remove less than they bring."}}, "RPBE": {"outcomes": {"50 to 200 °C": "no growth of RuAl, with solid Al2O3 favoured", "225 to 650 °C": "no growth of RuAl, with solid Al2O3 favoured; the co-reactant by itself, from the clean face, goes on depositing its own metal"}, "°C": [100, 150, 200, 250, 300, 350, 400], "Ru in a cycle": [0, 0, 0, 0, 0, 0, 0], "Al in a cycle": [0, 0, 0, 0, -0.022, 0, 0], "Ru from the precursor alone": [0, 0, 0, 0, 0, 0, 0], "atoms from AlH(CH3)2 alone, in one dose after a long exposure of the clean face": [0, 0, 0.096, 1.3, 6.5, 62, 430], "still_changing_in_the_last_cycle": "325 °C", "where_the_film_loses_almost_only_Al,_which_can't_last": "300 °C", "at_400_°C_where_the_cycles_give_no_growth": {"left_on_each_nm2": {"O*": 23, "AlO*": 5.5}}}, "rev-vdW-DF2, if every adsorbate crowds every other": {"50 to 225 °C": "no growth of RuAl, with solid Al2O3 favoured", "250 to 650 °C": "no growth of RuAl, with solid Al2O3 favoured; the co-reactant by itself, from the clean face, goes on depositing its own metal"}}, "one_simulated_cycle": {"about": "Cycle 100 of rev-vdW-DF2's simulation at 400 °C, on each nm². Only the largest amounts are given.", "doses": [{"dose": "RuO4", "gases_given_off_less_taken_up": {}, "left_after_its_purge": {"O*": 23, "AlO*": 5.1, "Al(CH3)2*": 0.28}, "change_in_solids": {}}, {"dose": "AlH(CH3)2", "gases_given_off_less_taken_up": {}, "left_after_its_purge": {"O*": 23, "AlO*": 5.1, "Al(CH3)2*": 0.28}, "change_in_solids": {}}]}, "simulated_window_up_to_400_°C": {"rev-vdW-DF2": "none", "r²SCAN+rVV10": "none", "optB88-vdW": "none", "RPBE": "none", "agreement": "No functional has one.", "rev-vdW-DF2, if every adsorbate crowds every other": "none"}}